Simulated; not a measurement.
{"formula": "TiMnFeAl", "space_group": "F-43m", "property": "magnetic ground state among collinear orders", "method": {"name": "r²SCAN", "program": "dft", "known_error": "On metals of V to Ni other than oxides and halides in our tests, it told rightly whether a magnet has a net moment or is an antiferromagnet in 82 of 96, made strong magnets' net moments 14% too large on average, and gave moments to 13 of 22 that have no magnetic order. Its competing phases and elements may have used any of our builds. Put on one zero, their energies agreed within 0.13 meV per atom in nine of ten, but about one magnetic run in fifty ended in another state."}, "notes": ["The moments are spins alone, and a site's is that within a sphere whose radius is about 0.4 of its atom's shortest bond.", "The polarisation is averaged over about 0.1 eV.", "Moments that are too large can reverse the polarisation's sign, as they do in iron.", "r²SCAN puts the magnetic metals Cr, Fe and Co too low in energy beside many of their compounds, so one that has been made can seem unstable, most of all where that element is among its competing phases.", "In our tests r²SCAN made most magnetic metals' net moments too large, a few by over half. A weak moment can be several times too large, and even a large one may not be real."], "caution": "Some of these results are doubtful; see the notes after them.", "values": {"magnetic_order": "ferrimagnetic", "kind_of_order_is_decided_in_this_method": true, "net_moment_μB_per_formula_unit": 4.09, "magnetisation_T": 0.87, "site_moments_μB": {"Ti": -1.0, "Mn": 3.27, "Fe": 2.33, "Al": -0.08}, "spin_polarisation_at_fermi_level_percent": 15, "list_of_orders": [{"order": "parallel spins on Mn and Fe with Ti opposed", "energy_meV_per_magnetic_atom": 0}, {"order": "parallel spins on Mn and Fe with Ti and the smaller Fe opposed", "energy_meV_per_magnetic_atom": 22}, {"order": "spins opposed in 1/6 of the Fe–Mn pairs at 3.02 Å and 1/3 of the Mn–Mn pairs at 4.27 Å", "energy_meV_per_magnetic_atom": 75}]}, "structure": {"cell": {"a": 6.037}, "sites": [["Ti", "4a", 0, 0, 0], ["Mn", "4c", 0.25, 0.25, 0.25], ["Fe", "4d", 0.75, 0.75, 0.75], ["Al", "4b", 0.5, 0.5, 0.5]], "relaxed_in": "r²SCAN", "starting_structure": "a calculated one from the Open Quantum Materials Database"}, "ground_state": {"method": "r²SCAN", "program": "dft", "energy_above_hull_meV_per_atom": 5}, "notes_on_the_results": {"notes": ["By their coarse meshes of k-points, the list's energies can be several meV off.", "This is the lowest state found from 15 collinear starts. The list's distances and energies, per Mn or Fe atom, are from rougher runs with fewer k-points, on the structure relaxed from parallel spins. With the two compared states relaxed and with the full k-points, the best other state of short period whose large spins aren't parallel (spins opposed in 1/3 of the Fe–Mn pairs at 3.02 Å and 2/3 of Mn–Mn at 4.27 Å) lies 127 meV per Mn or Fe atom higher. An order that turns over less often, as with two layers up and two down, or unevenly, as with one spin in four, lies closer to parallel spins, at +70 meV per Mn or Fe atom with the full k-points, but isn't counted as the best other state. At least one more order whose period is longer than the shortest in its direction lies closer too, and isn't counted either. The list leaves out further states, from +98 up."]}}